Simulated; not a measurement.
{"formula": "La5PtIn2", "space_group": "Pbam", "property": "electric field gradients and quadrupole couplings", "method": {"name": "r²SCAN", "program": "dft", "known_error": "These runs use's own PAW data, which differ from the ground state's."}, "notes": ["The gradients are for atoms at rest. Vzz is the tensor's principal value of largest size. A coupling is the size of eQVzz/h, for the isotope's tabulated quadrupole moment Q (Stone, IAEA, INDC(NDS)-0833, 2021). A site's number counts its element's sites in the structure's order.", "Spin–orbit coupling is left out, which can move the gradients at and beside Pt and In. In our tests it moved some heavy elements' by next to nothing, and Bi's in Bi₂Se₃ by over half.", "At La1, La2, La3 and In, a coarser mesh of k-points may change the gradient by up to a quarter, or by 0.04 × 10²¹ V/m² where it is small.", "We haven't compared a gradient at Pt with measurement, so the known error doesn't cover it."], "values": {"sites": {"La1": {"Vzz_1e21_V_per_m2": 19.5, "asymmetry": 0.17, "isotope": "139La", "quadrupole_coupling_size_MHz": 97.0, "highest_NQR_line_MHz": 20.7}, "La2": {"Vzz_1e21_V_per_m2": 12.4, "asymmetry": 0.3, "isotope": "139La", "quadrupole_coupling_size_MHz": 61.8, "highest_NQR_line_MHz": 13.1}, "La3": {"Vzz_1e21_V_per_m2": 7.93, "asymmetry": 0.17, "isotope": "139La", "quadrupole_coupling_size_MHz": 39.5, "highest_NQR_line_MHz": 8.44}, "Pt": {"Vzz_1e21_V_per_m2": 35.5, "asymmetry": 0.15, "Vzz_axis": "towards a neighbouring La"}, "In": {"Vzz_1e21_V_per_m2": 5.65, "asymmetry": 0.51, "isotope": "115In", "quadrupole_coupling_size_MHz": 105, "highest_NQR_line_MHz": 17.2}}}, "structure": {"cell": {"a": 8.066, "b": 12.935, "c": 4.994}, "sites": [["La", "2a", 0, 0, 0], ["La", "4g", 0.1333, 0.2953, 0], ["La", "4h", 0.1845, 0.5735, 0.5], ["Pt", "2c", 0, 0.5, 0], ["In", "4h", 0.0834, 0.8338, 0.5]], "relaxed_in": "r²SCAN", "starting_structure": "a calculated one from the Alexandria database"}, "ground_state": {"method": "r²SCAN", "program": "dft", "energy_above_hull_meV_per_atom": 23, "magnetic_order": "none"}, "notes_on_the_results": {"notes": ["Among the atoms of Pt, Vzz lies along 2 different directions.", "By Löwdin's projections in the DFT code, Pt's d orbitals hold 8.90 electrons, and dxy + dx²−y² − (dxz + dyz)/2 − dz² is +0.08, with z along the axis of Vzz. These counts move charge from anions to cations, so they compare only between sites with like neighbours, and to about 0.03 electron. A positive imbalance makes Vzz more positive, but uneven p orbitals, which aren't counted, often outweigh it.", "The gradient at Pt is what is left of large parts that cancel."]}, "run_times": {"this_property": ["r²SCAN single point with electric field gradients (16 atoms, 360 k-points): 1.8 min on 4 vCPUs (Intel Xeon).", "r²SCAN single point with electric field gradients on a coarser k-mesh as a check (16 atoms, 180 k-points): 90 s on 4 vCPUs (Intel Xeon).", "r²SCAN single point (16 atoms, 180 k-points): 30 s on 16 vCPUs (AMD EPYC).", "Together these used 21 vCPU-minutes."]}}